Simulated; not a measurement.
{"formula": "Te2Se", "space_group": "Cmcm", "property": "band gap", "method": {"name": "HSE06, without phonons or spin–orbit coupling", "program": "dft", "known_error": "In our tests HSE06 closed several narrow gaps, of up to 0.3 eV, and an optical one of 0.75 eV. A zero can also be false where the real crystal has a lower symmetry."}, "notes": ["The calculation keeps the crystal's symmetry, so it could miss a gap that needs orbitals or charges to order, or atoms to pair."], "structure": {"cell": {"a": 5.662, "b": 8.681, "c": 8.054}, "sites": [["Te", "4a", 0, 0, 0], ["Te", "4c", 0, 0.254, 0.25], ["Se", "4c", 0, 0.7746, 0.25]], "relaxed_in": "r²SCAN+rVV10", "starting_structure": "a calculated one from the Alexandria database"}, "values": {"band_gap_eV": 0.0, "band_gap_with_spin_orbit_eV": null}, "ground_state": {"method": "r²SCAN+rVV10", "program": "dft", "energy_above_hull_meV_per_atom": 89, "band_gap_eV": 0.0, "band_gap_with_spin_orbit_eV": 0.0, "magnetic_order": "none"}, "notes_on_the_results": {"notes": ["HSE06 with spin–orbit coupling wasn't run, since so plain a metal would have no gap with it either.", "The remaining notes are on the crystal's structure and ground state.", "The crystal lies 89 meV per atom above another structure of this formula, one from our own calculations in space group C2, whose strongest bonds, judged by their lengths, form chains."]}, "run_times": {"this_property": ["HSE06 single point with band energies (6 atoms, 90 k-points, bands at 8 k-points): 20 s on 16 vCPUs (AMD EPYC)."]}}